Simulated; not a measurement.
{"formula": "Cu2IrGa", "space_group": "F-43m", "property": "orbital make-up of the electronic states", "method": {"name": "r²SCAN, with Löwdin's projections of the states", "program": "our DFT code", "known_error": "In our tests on 61 crystals, our DFT code and VASP agreed within 0.05 eV on a centre and 1 point on a share nine times in ten, but another choice of orbitals often changes a share by 10 to 60% of itself, and typically moves a centre by 0.1 eV, or by 0.3 for an early metal's d and 0.7 for a metal's p."}, "notes": ["Our DFT code projects the states on free atoms' orbitals, made orthogonal by Löwdin's method, and our own script averages over energy, so counts and shares are approximate.", "A shell's centre is the mean energy of the middle 80% of its filled states, over all its element's atoms, and its marks are the means around their 10% and 90% points. Its count includes its share of the bonds, so a formally empty shell has one too.", "Energies are from the Fermi level, and states are counted down to −12 eV, or −17 for Ga 4s and Ga 4p. A shell may have gaps between its marks, so its centre is a mean and needn't be a level. Weight in a distant band can pull a mark far out, and the centre too.", "Densities of states are of both spins, and are converged to about 5%, except beside narrow peaks and in dips. Those at the Fermi level are averaged over about 0.1 eV, so beside a steep edge they take in its tail.", "The rest of the states lies in shells that aren't named, such as most elements' outer s, or in no orbital, as between the atoms. Most metals' empty p shells aren't projected on, so their neighbours' counts and shares take in part of that weight.", "These states are calculated without spin–orbit coupling, which would split Ir 5d."], "caution": "The crystal's structure or ground state is in some doubt; see the notes after the results.", "values": {"filled_shells": {"Cu 3d": {"electrons_per_atom": 9.7, "centre_eV": -3.21, "lower_mark_eV": -4.7, "upper_mark_eV": -1.7}, "Ir 5d": {"electrons_per_atom": 8.3, "centre_eV": -2.95, "lower_mark_eV": -5.5, "upper_mark_eV": -1.0}, "Ga 4s": {"electrons_per_atom": 1.2, "centre_eV": -7.83, "lower_mark_eV": -10.0, "upper_mark_eV": -2.9}, "Ga 4p": {"electrons_per_atom": 2.5, "centre_eV": -4.52, "lower_mark_eV": -7.4, "upper_mark_eV": -1.2}}, "states_at_the_fermi_level_per_eV_per_atom": 0.35, "mean_states_per_eV_per_atom_in_ranges_from_the_fermi_level": {"−1.5 to 0 eV": 0.82, "−0.3 to 0 eV": 0.35, "0 to 0.3 eV": 0.34, "0 to 1.5 eV": 0.32}, "shares_at_the_fermi_level_percent": {"Ir 5d": 41, "Cu 3d": 20, "Ga 4p": 19, "Ga 4s": 4, "the rest": 17}, "states_at_the_fermi_level_per_eV_per_atom_of_its_element": {"Cu 3d": 0.14, "Ir 5d": 0.57, "Ga 4s": 0.05, "Ga 4p": 0.27}}, "structure": {"cell": {"a": 5.905}, "sites": [["Cu", "4a", 0, 0, 0], ["Cu", "4c", 0.25, 0.25, 0.25], ["Ir", "4b", 0.5, 0.5, 0.5], ["Ga", "4d", 0.75, 0.75, 0.75]], "relaxed_in": "r²SCAN", "starting_structure": "a calculated one from the Open Quantum Materials Database"}, "ground_state": {"method": "r²SCAN", "program": "our DFT code", "energy_above_hull_meV_per_atom": 64, "magnetic_order": "none"}, "notes_on_the_results": {"notes": ["Within 1.5 eV of the Fermi level the density of states, per eV and atom and averaged over about 0.1 eV, is highest (2.49) at −1.40 eV. It stays above half of that from −1.53 to −1.12 eV, which reaches beyond those 1.5 eV. Within 1.5 eV of the Fermi level it is lowest (0.27) at the upper end of that range.", "The remaining notes are on the crystal's structure and ground state.", "Another structure of this formula, one from Alexandria in space group P4/mmm, lies 49 meV per atom below the crystal."]}, "run_times": {"this_property": ["Our DFT code, r²SCAN single point with density of states (4 atoms, 10×10×10 k-mesh, 19×19×19 k-mesh for the density of states): 9 s on 4 vCPUs (AMD EPYC)."]}}